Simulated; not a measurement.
{"formula": "AcCdSi", "space_group": "Imma", "property": "plasma frequency and Fermi velocity", "method": {"name": "r²SCAN", "program": "The DFT code and BoltzTraP2 26.3.1", "known_error": "In our tests on 28 metals, its plasma frequencies missed the measured ones by 13% in the median and were mostly too high, most of all in the magnets Fe and FeSn, at 1.7 and 2.6 times the measured."}, "notes": ["BoltzTraP2 interpolated the bands from 1533 irreducible k-points. The sums over the Fermi surface are at 300 K, without spin–orbit coupling. The plasma frequency is Drude's, unscreened. All electrons are taken to have one mean free path λ, which isn't calculated. Correlations that make electrons heavier are left out."], "values": {"plasma_frequency_eV": 3.74, "rms_fermi_velocity_1e5_m_per_s": 5.25, "resistivity_times_mean_free_path_1e-16_ohm_m2": 19.7, "lowest_plasma_frequency_eV": 2.79, "highest_plasma_frequency_eV": 4.81, "resistivity_times_mean_free_path_along_best_axis_1e-16_ohm_m2": 11.9, "resistivity_times_mean_free_path_along_worst_axis_1e-16_ohm_m2": 35.6}, "structure": {"cell": {"a": 4.053, "b": 4.923, "c": 16.015}, "sites": [["Ac", "4e", 0, 0.25, 0.1421], ["Cd", "4e", 0, 0.25, 0.5404], ["Si", "4e", 0, 0.25, 0.7082]], "relaxed_in": "r²SCAN", "starting_structure": "a calculated one from the Alexandria database"}, "ground_state": {"method": "r²SCAN", "program": "dft", "energy_above_hull_meV_per_atom": 0, "magnetic_order": "none"}, "notes_on_the_results": {"notes": ["The plasma frequency is 4.81 eV along a, 3.33 along b and 2.79 along c, with a root mean square of 3.74. On their own k-mesh, these sums have 0.52 states per eV and atom at the Fermi level.", "The resistivity times λ is 11.9 × 10⁻¹⁶ Ω m² along a, 24.9 along b and 35.6 along c, with a harmonic mean of 19.7."]}, "run_times": {"this_property": ["r²SCAN single point with band energies (6 atoms, 288 k-points, bands at 93 k-points): 25 s on 4 vCPUs (Intel Xeon).", "r²SCAN single point with band energies, 6 runs (6 atoms, 288 k-points): from 10 s (bands at 229 k-points) to 63 s (bands at 1,533 k-points) on 16 vCPUs (Intel Xeon), summing to 2.5 min.", "BoltzTraP2, band interpolation and Boltzmann transport, 4 runs (6 atoms, 4 bands): from 3 s (93 irreducible k-points) to 11 s (1,533 irreducible k-points) on 4 vCPUs (AMD EPYC), summing to 22 s.", "Together these used 44 vCPU-minutes."]}}